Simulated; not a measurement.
{"formula": "Y2FeSbO7", "space_group": "Imma", "property": "magnetic ground state among collinear orders", "method": {"name": "r²SCAN+U (U = 2.5 eV on Fe)", "program": "dft", "known_error": "On oxides and halides with a U in our tests, it told rightly whether a magnet has a net moment or is an antiferromagnet in 158 of 184, missed measured ordered moments by 0.3 μB on average, and gave an order to 10 of 11 that really have none. Its competing phases and elements may have used one too. Put on one zero, their energies agreed within 0.13 meV per atom in nine of ten, but about one magnetic run in fifty ended in another state."}, "notes": ["The moments are spins alone, and a site's is that within a sphere whose radius is about 0.4 of its atom's shortest bond.", "A label such as O4 counts that element's sites, in the structure's order.", "The values with spin–orbit coupling rest on a further run, with no atom moved and the spins started along c. All the others leave it out.", "In our tests on oxides, the gap in r²SCAN with a U missed measured ones by 0.5 eV on average, and was about as often too wide as too narrow."], "caution": "Some of these results are doubtful; see the notes after them.", "values": {"magnetic_order": "antiferromagnetic", "kind_of_order_is_decided_in_this_method": true, "net_moment_μB_per_formula_unit": 0.0, "site_moments_μB": {"Fe": [4.02, -4.02], "O4": [0.07, -0.07]}, "with_spin_orbit": {"sizes_of_spin_moments_μB": {"Fe": 4.01}}, "without_it_on_the_same_k_points": {"sizes_of_spin_moments_μB": {"Fe": 4.02}}, "list_of_orders": [{"order": "the ground state's order (spins opposed in all of the Fe–Fe pairs at 3.60 Å, all at 6.28 Å and none at 7.30 Å)", "energy_meV_per_magnetic_atom": -55}, {"order": "spins opposed in all of the Fe–Fe pairs at 3.60 Å, half at 6.28 Å and all at 7.30 Å", "energy_meV_per_magnetic_atom": -52}, {"order": "spins opposed in all of the Fe–Fe pairs at 3.60 Å, none at 6.28 Å and none at 7.30 Å", "energy_meV_per_magnetic_atom": -50}, {"order": "spins opposed in half of the Fe–Fe pairs at 3.60 Å, half at 6.28 Å and none at 7.30 Å", "energy_meV_per_magnetic_atom": -29}, {"order": "parallel spins", "energy_meV_per_magnetic_atom": 0}]}, "structure": {"cell": {"a": 7.187, "b": 7.31, "c": 10.213}, "sites": [["Y", "4a", 0, 0, 0], ["Y", "4c", 0.25, 0.25, 0.25], ["Fe", "4d", 0.25, 0.25, 0.75], ["Sb", "4b", 0, 0, 0.5], ["O", "4e", 0, 0.25, 0.1268], ["O", "4e", 0, 0.25, 0.4219], ["O", "4e", 0, 0.25, 0.8377], ["O", "16j", 0.2037, 0.0354, 0.6256]], "relaxed_in": "r²SCAN+U (U = 2.5 eV on Fe)", "starting_structure": "a calculated one from the Materials Project"}, "ground_state": {"method": "r²SCAN+U", "program": "dft", "energy_above_hull_meV_per_atom": 0}, "notes_on_the_results": {"notes": ["By their coarse meshes of k-points, the list's energies can be several meV off.", "Spins are opposed in all of the Fe–Fe pairs at 3.59 Å. The spins form alternating (101) layers, 2.9 Å apart.", "This is the lowest state found from ten collinear starts. The list's distances and energies, per Fe, are from rougher runs with fewer k-points, on the structure relaxed from parallel spins. With the two compared states relaxed and with the full k-points, this state lies 59 meV per Fe below parallel spins. The list leaves out further states, from −28 up."]}}